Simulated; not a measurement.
{"formula": "LaNiSi3", "space_group": "Cmmm", "property": "relaxed structure and formation energy", "method": {"name": "r²SCAN", "program": "dft", "known_error": "On alloys and other crystals with few anions or none in our tests, it missed measured formation enthalpies by 0.05 eV per atom and volumes by 1.5% on average. Its competing phases and elements may have used any of our builds. Put on one zero, their energies agreed within 0.13 meV per atom in nine of ten, but about one magnetic run in fifty ended in another state."}, "notes": ["A learned potential took the relaxation's first steps, and DFT finished it. No distortion of lower symmetry was looked for, except any that an order of spins or orbitals brings, so the crystal may be unstable against one.", "The hull is built from a list of measured and predicted phases of these elements, in the same method. Most of those were relaxed by a learned potential and then loosely by DFT, which in a few left the potential's cell as it was.", "In our tests the cohesive energies of 22 transition metals missed by 0.4 eV per atom on average, and a compound carries its elements' errors in proportion.", "The states at the Fermi level are averaged over about 0.1 eV.", "A label such as Si1 counts that element's sites, in the structure's order.", "The formation energy is relative to double hcp La, ferromagnetic fcc Ni and diamond Si."], "structure": {"cell": {"a": 4.04, "b": 21.477, "c": 4.121}, "sites": [["La", "4i", 0, 0.1673, 0], ["Ni", "4j", 0, 0.3937, 0.5], ["Si", "4i", 0, 0.4453, 0], ["Si", "4j", 0, 0.0548, 0.5], ["Si", "4j", 0, 0.2825, 0.5]], "relaxed_in": "r²SCAN", "before_relaxation": {"source": "a calculated one from the Alexandria database", "space_group": "Cmmm", "cell": {"a": 4.04, "b": 21.552, "c": 4.124}, "sites": [["La", "4i", 0, 0.1673, 0], ["Ni", "4j", 0, 0.393, 0.5], ["Si", "4i", 0, 0.4452, 0], ["Si", "4j", 0, 0.0547, 0.5], ["Si", "4j", 0, 0.2825, 0.5]]}}, "values": {"formation_energy_eV_per_atom": -0.637, "energy_above_hull_meV_per_atom": 32, "cohesive_energy_eV_per_atom": 5.15, "band_gap_eV": 0.0, "states_at_fermi_level_per_eV_per_atom": 0.27, "unenhanced_sommerfeld_coefficient_mJ_per_K2_per_mol_of_atoms": 0.65, "density_g_per_cm3": 5.24, "volume_Å3_per_atom": 17.88, "magnetic_order": "none", "dimensions_of_bonding": 3, "is_polar": false, "nearest_neighbours_Å": {"Ni–Si": 2.3, "La–Si": 3.08}, "neighbours": {"La": "10 Si at 3.08 to 3.22 Å and 4 Ni at 3.17 Å", "Ni": "5 Si (2 at 2.30, 2 at 2.34 and 1 at 2.39 Å) and 4 La at 3.17 Å", "Si1": "2 Ni at 2.34 Å, 1 Si at 2.35 Å and 2 La at 3.15 Å [4 more Si at 2.89 Å]", "Si2": "2 Ni at 2.30 Å, 1 Si at 2.35 Å and 2 La at 3.18 Å [4 more Si at 2.89 Å]", "Si3": "1 Ni at 2.39 Å, 2 Si at 2.46 Å and 6 La (4 at 3.08 and 2 at 3.22 Å)"}, "lowest_mixture_of_other_formulas": [{"formula": "La3Ni3Si7", "space_group": "Amm2", "share_of_atoms": 0.867, "formation_energy_eV_per_atom": -0.771, "structure_is_from": "the Materials Project"}, {"formula": "Si", "share_of_atoms": 0.133}], "energy_above_that_mixture_meV_per_atom": 32}, "notes_on_the_results": {"notes": ["Another structure of this formula, one built by analogy with a form of LaCoSi₃, in space group I4mm, lies 30 meV per atom below the crystal. That structure has a formation energy of −0.667 eV per atom and 16.9 Å³ per atom, and is listed with 5 atoms in its primitive cell. On its own mesh of k-points, that structure's gap is zero in r²SCAN.", "The relaxed crystal is itself among the listed phases, one built by analogy.", "No lower state came from starting with parallel or opposed spins.", "Its electrons could fill whole bands, but these overlap the next by at least 1.73 eV."]}, "run_times": {"relaxation_and_ground_state": ["The learned potential PET-OMat, first guess at the structure, which DFT may not use (10 atoms): 7 s on 4 vCPUs (AMD EPYC).", "r²SCAN single point, 10 runs (10 atoms): from 10 s (243 k-points, light settings) to 35 s (243 k-points, spin-polarised, light settings) on 4 vCPUs (Intel Xeon), summing to 3.3 min.", "r²SCAN single point, 4 runs (20 atoms, spin-polarised, light settings): from 7 s to 10 s (both of those: 135 k-points) on 16 vCPUs (AMD EPYC), summing to 36 s.", "r²SCAN relaxation (10 atoms, 243 k-points, 5 steps): 7 s on 16 vCPUs (AMD EPYC).", "r²SCAN single point with band energies (10 atoms, 240 k-points, bands at 254 k-points): 32 s on 16 vCPUs (Intel Xeon).", "Together these used 34 vCPU-minutes."]}}